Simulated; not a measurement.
{"formula": "Li7Sn2", "space_group": "Cmmm", "property": "surface energy and work function", "of": {"face": "(1 1 0)", "termination": "half a plane of Li, with Li at 0.22 Å and Sn at 1.29 Å beneath it as cut"}, "method": {"name": "r²SCAN on a slab", "program": "dft"}, "notes": ["The cut leaves half of one plane on each side, and a face that ends in a whole plane can have very different values.", "The cut breaks 30.1 Li–Li (2.83 to 3.36 Å), 15.0 Li–Sn (2.84 to 2.88 Å) and 2.5 Sn–Sn (3.16 Å) bonds per nm², for the two new faces together.", "The slab is bare and stoichiometric. A learned potential (PET-OMat) chose its cut and starting positions, from which r²SCAN relaxed it.", "The values leave out spin–orbit coupling."], "caution": "Some of these results are doubtful; see the notes after them.", "structure": {"cell": {"a": 9.786, "b": 13.825, "c": 4.713}, "sites": [["Li", "2a", 0, 0, 0], ["Li", "2c", 0.5, 0, 0.5], ["Li", "4g", 0.3443, 0, 0], ["Li", "4j", 0, 0.1737, 0.5], ["Li", "8p", 0.186, 0.1582, 0], ["Li", "8q", 0.1576, 0.3399, 0.5], ["Sn", "4h", 0.1617, 0, 0.5], ["Sn", "4i", 0, 0.3186, 0]], "relaxed_in": "r²SCAN", "starting_structure": "a measured one from the Crystallography Open Database", "slab": {"atoms": 72, "thickness_A": 16.0, "surface_cell": {"a": 8.47, "b": 9.43, "gamma": 90.0}}}, "values": {"surface_energy_J_per_m2": null, "work_function_eV": null}, "ground_state": {"method": "r²SCAN", "program": "dft", "energy_above_hull_meV_per_atom": 3, "magnetic_order": "none"}, "notes_on_the_results": {"notes": ["More than 3.5 Å below the face, neighbouring atoms move 0.9 Å against each other as the slab relaxes, so it may no longer be a piece of this crystal. So its figures are unreliable, and none is given as a value."], "on_the_method": {"known_error": "None applies, since it gives no value."}}, "run_times": {"this_property": ["The learned potential PET-OMat, first guess at the structure, which DFT may not use (18 atoms): 9 s on 4 vCPUs (AMD EPYC).", "The learned potential PET-OMat, screening and relaxations of candidate slabs, 4 runs: from 1.7 min (at most 112 atoms, 1 face) to 8.0 min (at most 112 atoms, 13 faces) on 16 vCPUs (AMD EPYC), summing to 19 min.", "r²SCAN relaxation in a fixed cell, 5 runs (cell with vacuum): from 29 s (36 atoms, 32 k-points, 5 steps) to 97 s (72 atoms, 20 k-points, 9 steps) on 16 vCPUs (AMD EPYC), summing to 4.7 min.", "r²SCAN single point, 9 runs: from 21 s (18 atoms, 756 k-points) to 64 s (72 atoms, 42 k-points, cell with vacuum) on 16 vCPUs (AMD EPYC), summing to 5.7 min.", "Together these used 7.8 vCPU-hours.", "These runs were for 5 cuts of its faces together."]}}